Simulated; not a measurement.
{"property": "XPS core-level shifts at a defect", "host": "zinc-blende GaAs", "formula": "GaAs", "space_group": "F-43m", "defect": "an interstitial Ga", "symbol": "Ga_i(+1)", "charge": 1, "series": ["Core-level shifts of the host's atoms around native defects in zinc-blende GaAs"], "method": "Every value is calculated by DFT, and not measured, in the plane-wave PAW program VASP 6.6.1. The cell has 216 sites, on a lattice from r²SCAN in our DFT code, with one mean-value k-point, a cutoff of 410 eV, a finer grid for the density than usual and the PAW files As_GW and Ga_GW. The Ga that gets a hole has Ga_d_GW instead, whose d shell is in the valence, both with the hole and without, but not in the relaxation or the table of atoms. The start is the lowest state of this charge in an earlier search of many sites, shapes and spins, in r²SCAN and HSE06. Its relaxation is in the meta-GGA r²SCAN, as a closed shell. That state's bonds, charges and core levels are used to choose at most three atoms, within 5.5 Å of the defect. On that structure, r²SCAN, the screened hybrid HSE06 and the GGA PBEsol give each one's binding energy as the difference of two total energies (ΔSCF), without and with a whole core hole. Its electron leaves the cell, the valence electrons relax, and the atoms and the other core electrons are held. The hole has no spin, and there is no spin–orbit coupling. Such an energy holds a constant of the PAW file, so only its shift is given, from a reference in the same supercell. Our own code aligns each cell with the perfect one by its far atoms' core levels, and takes out the potential of a charged defect's images, as Kumagai and Oba's point charges (Phys. Rev. B 89, 195205) in the crystal's calculated static permittivity. Bader charges are from critic2, with the smooth valence density summed in the whole density's basins, so they can differ from all-electron ones. The warm-ups start from neutral atoms' density, which in a charged cell draws a harmless warning from VASP's mixer (BRMIX).", "definitions": "A positive shift is to a higher binding energy. It's that between two peaks of one sample, with one Fermi level, in the limit of few defects. A defect that moves the Fermi level also moves all the peaks together, which isn't counted. A charged defect's own potential is counted, with no screening by free carriers or by a nearby defect of the other sign. The initial-state part is from the Kohn–Sham core level in the ground state, and the screening part is the rest, which is negative where the electrons screen the hole better than at the reference. The final state is the one that an SCF with a closed shell reached, and there are no satellites, widths or intensities. Few atoms lie beside a dilute defect, so a shift doesn't show that its peak could be seen. A small v is a vacancy.", "lab_check": "This method missed its lab check, whose mark was a mean miss of 25%. On 36 shifts of a host's atom with one or two known bonds changed, r²SCAN's mean miss was 0.63 eV, or 56% of the measured shifts' mean size (59% in HSE06 and 52% in PBEsol). Of the 34 that were measured at 0.3 eV or more, it gave 33 the right sign and 1 almost no shift, but it gave the smaller shift of Si–H in silicon the wrong sign. All are lines of O, C, Si, Ge or As, so no metal's line was checked, and none was measured at a lone defect in a bulk crystal. They are of the same bond at a surface, at an interface or in a film, where its strain, screening and charge differ. Our shift was too large in 13 of the 14 where our defect was charged (mostly O–H), and too small in 15 of the 22 where it was neutral. On 6 shifts between two forms of a guest, mostly in heavily doped or implanted samples, r²SCAN's mean miss was 2.55 eV (89%), with every sign right. Most of that miss is from two shifts in SiO₂ between forms of opposite charge, which it made about 2.5 times too large.", "known_error": "In our tests in r²SCAN, a cell about twice as large moved 35 shifts at 16 charged defects by a mean 0.02 eV (1.5% of their mean size) and at most 0.08, and 12 shifts at 6 neutral ones by a mean 0.04 eV (6%) and at most 0.15, at a deep defect in silicon. A cutoff of 600 eV with harder PAW files for the light elements moved 20 shifts by a mean 0.01 eV (0.7%). Like atoms' core levels in the perfect cells differ by up to 0.04 eV, and mostly by under 0.01, so a shift of under 0.1 eV means little. Searching 47 defects again, with three times the random moves, found a state that was over 0.1 eV lower at 5 of their 154 stable charges (3%), all in oxides.", "notes": ["With one k-point, atoms that should be alike beside a deep defect in silicon can differ in their places and shifts, and the most shifted of them is the one given. This host's narrow gap probably gives it the same error.", "This PAW file for As freezes the shallow 3d shell that holds the hole, which can put its shifts off, above all beside O or F. "], "lines": [{"line": "Ga 2p", "atom": "Ga1", "which": "part of the defect itself, on no site of Ga's own or sharing one", "neighbours_in_r²SCAN": "4 Ga at 2.64 Å and 6 As at 2.88 Å", "Bader_charge_in_r²SCAN_e": 0.32, "against": "the line of Ga in the perfect crystal", "shift_eV": {"r²SCAN": 0.1, "HSE06": 0.1, "PBEsol": 0.08}, "agreement_between_methods": "The three methods agree that it's within 0.1 eV of zero. They span 0.02 eV.", "parts_in_r²SCAN_eV": {"initial_state": 0.1, "screening": 0.0}, "alignment_and_images_included_in_r²SCAN_eV": 0.21, "reference_sites_in_r²SCAN": [{"neighbours": "4 As at 2.45 Å", "Bader_charge_e": 0.67}]}, {"line": "As 3d", "atom": "As6", "which": "of the As at and around the defect, the one with the largest initial-state shift, which is on or near a site of its own, 2.9 Å from the nearest part of the defect", "neighbours_in_r²SCAN": "5 Ga at 2.46 to 2.88 Å", "Bader_charge_in_r²SCAN_e": -0.67, "against": "the line of As in the perfect crystal", "shift_eV": {"r²SCAN": 0.28, "HSE06": 0.29, "PBEsol": 0.26}, "agreement_between_methods": "The three methods agree on the sign. They span 0.03 eV, or 11% of their mean size.", "parts_in_r²SCAN_eV": {"initial_state": 0.39, "screening": -0.11}, "alignment_and_images_included_in_r²SCAN_eV": 0.21, "reference_sites_in_r²SCAN": [{"neighbours": "4 Ga at 2.45 Å", "Bader_charge_e": -0.67}]}, {"line": "Ga 2p", "atom": "Ga5", "which": "of the Ga at and around the defect, the one with the largest initial-state shift, which is bonded to the defect's own Ga", "neighbours_in_r²SCAN": "4 As at 2.41 to 2.55 Å and 1 Ga at 2.64 Å", "Bader_charge_in_r²SCAN_e": 0.62, "against": "the line of Ga in the perfect crystal", "shift_eV": {"r²SCAN": 0.35, "HSE06": 0.36, "PBEsol": 0.32}, "agreement_between_methods": "The three methods agree on the sign. They span 0.04 eV, or 12% of their mean size.", "parts_in_r²SCAN_eV": {"initial_state": 0.42, "screening": -0.07}, "alignment_and_images_included_in_r²SCAN_eV": 0.21, "reference_sites_in_r²SCAN": [{"neighbours": "4 As at 2.45 Å", "Bader_charge_e": 0.67}]}], "structure_in_r²SCAN": {"shape": "One Ga lies between the sites, with 4 Ga at 2.64 Å and 6 As at 2.88 Å.", "largest_force_eV_per_Å": 0.02, "triplet_above_the_closed_shell_at_this_structure_and_k_point_eV": 1.49, "primitive_cell_Å": ["2.8340 -2.8341 0.0000", "-2.8340 0.0000 -2.8340", "2.8340 2.8341 0.0000"], "supercell_matrix": [[3, 6, 3], [3, 0, 3], [3, 0, -3]], "nearest_image_Å": 17}, "run_times": ["r²SCAN relaxation in VASP, with core levels and a triplet's single point (217 atoms): 1,730 s on 16 vCPUs (AMD EPYC).", "r²SCAN relaxation of the perfect cell in VASP, with core levels (216 atoms): 655 s on 16 vCPUs (AMD EPYC).", "r²SCAN single point in VASP, and its Bader charges in critic2, 2 runs (216 to 217 atoms): 968 to 976 s each on 16 vCPUs (AMD EPYC).", "r²SCAN single points without a core hole and with each, in VASP, from a semilocal warm-up, 5 runs (216 to 217 atoms): 730 to 1,392 s each on 16 vCPUs (AMD EPYC, Intel Xeon).", "HSE06 single point without a core hole, in VASP, from a semilocal warm-up, 5 runs (216 to 217 atoms): 1,531 to 2,794 s each on 16 vCPUs (AMD EPYC, Intel Xeon).", "HSE06 single point with a core hole, in VASP, from a semilocal warm-up, 5 runs (216 to 217 atoms): 1,613 to 2,795 s each on 16 vCPUs (AMD EPYC, Intel Xeon).", "PBEsol single points without a core hole and with each, in VASP, from a semilocal warm-up, 5 runs (216 to 217 atoms): 323 to 630 s each on 16 vCPUs (AMD EPYC).", "PBEsol single point without a core hole, in VASP, from a semilocal warm-up (216 atoms): 140 s on 16 vCPUs (Intel Xeon)."]}